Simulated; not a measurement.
{"formula": "CdGa2S4", "space_group": "I-4", "property": "relaxed structure and ground state", "method": {"name": "revPBE+D3", "program": "dft", "in_general": "The crystal is relaxed with density functional theory in a plane-wave PAW code, using revPBE+D3, with spin. That is revPBE, a GGA functional, with the D3(BJ) correction for dispersion forces. DFT starts from a learned potential's guess (PET-MAD or PET-OMat) where that lies near the starting structure, and from the starting structure too where the guess goes far. A few collinear magnetic orders are tried wherever a moment survives, and the relaxation keeps the starting symmetry unless such an order lowers it. All this is at 0 K, for perfectly ordered crystals, without zero-point energy, spin–orbit coupling or a Hubbard U."}, "structure": {"cell": {"a": 5.488, "c": 10.14}, "sites": [["Cd", "2a", 0, 0, 0], ["Ga", "2b", 0, 0, 0.5], ["Ga", "2c", 0, 0.5, 0.25], ["S", "8g", 0.2234, 0.2388, 0.6399]], "relaxed_in": "revPBE+D3", "starting_structure": "a measured one from the Crystallography Open Database", "before_relaxation": {"space_group": "I-4", "cell": {"a": 5.576, "c": 10.074}, "sites": [["Cd", "2a", 0, 0, 0], ["Ga", "2b", 0, 0, 0.5], ["Ga", "2c", 0, 0.5, 0.25], ["S", "8g", 0.23, 0.24, 0.64]]}}, "values": {"volume_Å3_per_atom": 21.82, "density_g_per_cm3": 4.13, "formation_energy_eV_per_atom": -0.727, "band_gap_eV": 2.37, "least_direct_gap_eV": 2.37, "magnetic_order": "none"}, "measured": ["Measured at an unlisted temperature: a = 5.576 Å and c = 10.074 Å (Hahn et al., Zeitschrift für anorganische und allgemeine Chemie 279, 241, 1955; COD 1537372). The relaxed volume is 2.5% smaller. In the measured cell, the relaxed fractional coordinates put every atom within 0.04 Å of its measured place."], "notes_on_the_results": {"notes": ["Relaxed CdGa₂S₄: space group I-4, 7 atoms in the primitive cell, 21.82 Å³ per atom, 4.13 g/cm³", "Neighbours: Cd has 4 S at 2.52 Å [CdS₄ tetrahedron]. Ga1 has 4 S at 2.29 Å [GaS₄ tetrahedron, angles 103 to 113°]. Ga2 has 4 S at 2.30 Å [GaS₄ tetrahedron, angles 104 to 122°]. S has 2 Ga at 2.29 and 2.30 Å and 1 Cd at 2.52 Å. The shortest Cd–Ga distance is 3.74 Å and Ga–Ga 3.74 Å.", "Formation energy: −0.727 eV per atom, from hcp Cd (space group P6_3/mmc), α-Ga (space group Cmce) and orthorhombic S₈ (space group Fddd).", "Magnetism: no moments survive from a start with parallel spins.", "Band gap (revPBE+D3): 2.37 eV, direct, at Γ."]}, "run_times": {"this_calculation": ["revPBE+D3 single point, 2 runs (7 atoms): 6 s (4×4×4 k-mesh, spin-polarised) and 6 s (245 k-points) on 4 vCPUs (AMD EPYC).", "revPBE+D3 relaxation (7 atoms, 4×4×4 k-mesh, 6 steps): 8 s on 4 vCPUs (AMD EPYC).", "revPBE+D3 single point with band energies, 2 runs (7 atoms, 75 k-points): 7 s (bands at 18 k-points) and 12 s (bands at 80 k-points) on 4 vCPUs (AMD EPYC).", "s-dftd3, D3 dispersion energies at several volumes (7 atoms): 1 s on 4 vCPUs (Intel Xeon).", "Together these used 2.7 vCPU-minutes."]}}